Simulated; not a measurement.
{"formula": "InBr", "space_group": "Cmcm", "property": "the electronic and static permittivities, Born charges and optical vibrations at Γ", "method": {"name": "the dielectric response, starting from the crystal as relaxed in r²SCAN0", "program": "our DFT code", "run_in": "r²SCAN0", "by_quantity": ["birefringence: r²SCAN0, of the electrons alone, at long wavelengths; in size", "refractive index: r²SCAN0, of the electrons alone, at long wavelengths"], "in_general": "Perturbation theory gives the electronic permittivity and, except in most magnets, the Born charges. Where it can't take the ground state's functional, another stands in. Harmonic vibrations give the ions' part. Against measurements, r²SCAN's electronic permittivity was typically 5% off (HSE06's 2%), at worst 31% high or 66% low, and the top frequency 3%. Across 120 crystals, r²SCAN's static permittivity was typically 4% off below 20, and 21% above. Our DFT code gives the electrons' response and force constants. A repeat uses VASP. Our own scripts take slopes where runs give only forces or Berry phases, impose symmetry and sum rules, find the modes, and apply Gonze and Lee's formulas.", "caveats": ["Our DFT code calculated the response to a field and the vibrations at Γ by perturbation theory in r²SCAN0, for the relaxed crystal. The field's k-mesh was a little too coarse. So the response is corrected by two thirds of the change that r²SCAN shows from that mesh to a converged one, since HSE06's electronic permittivity changed by about that share in our tests."]}, "values": {"electronic_permittivity": 6.0, "static_permittivity": 53.4, "refractive_index": 2.449, "birefringence": 0.218, "lowest_optical_vibration_at_Γ_in_cm⁻¹": 22, "highest_vibration_at_Γ_without_the_longitudinal_shift_in_cm⁻¹": 95, "highest_vibration_at_Γ_with_the_longitudinal_shift_in_cm⁻¹": 144}, "structure": {"cell": {"a": 4.546, "b": 12.559, "c": 4.64}, "sites": [["In", "4c", 0, 0.1105, 0.25], ["Br", "4c", 0, 0.3468, 0.25]], "relaxed_in": "r²SCAN0", "starting_structure": "a measured one from the Crystallography Open Database"}, "notes_on_the_results": {"notes": ["Our DFT code calculated the response to a field and the vibrations at Γ by perturbation theory in r²SCAN0, for the relaxed crystal. The field's k-mesh was a little too coarse. So the response is corrected by two thirds of the change that r²SCAN shows from that mesh to a converged one, since HSE06's electronic permittivity changed by about that share in our tests. Uncorrected, its mean is 5.92.", "Electronic permittivity ε∞, with the ions held: 5.37 along a, 6.19 along b and 6.43 along c, with a mean of 6.00. Well below the gap and above the vibrations, the mean gives a refractive index of 2.449, and the birefringence is 0.218. Light that passes straight through the layers has indices of 2.318 and 2.535, which differ by 0.218.", "Born charges in e, as means over directions: In +2.27, Br −2.27.", "Static permittivity, with the ions free and the cell held: 40.2 along a, 22.3 along b and 97.7 along c, with a mean of 53.4. For a field straight across the layers it is 22.3. Of the 47.4 that the ions add to the mean, 30.4 comes from the vibration at 30 cm⁻¹ (kinetic energy 59% Br and 41% In), 11.6 from that at 45 cm⁻¹ (59% Br and 41% In) and 5.36 from that at 76 cm⁻¹ (59% Br and 41% In). The polar vibrations' mean frequency, weighted by what each adds and taken over inverse squares, is 34 cm⁻¹.", "Optical vibrations at Γ, without the longitudinal shift, in cm⁻¹: 22, 30*, 40, 45*, 63, 65, 68, 76*, 95. Those marked * are infrared-active. The lowest one's kinetic energy is 100% In, and the highest one's 51% Br and 49% In. With the field that a long polar wave brings, the highest frequency in any direction is 144 cm⁻¹, and that vibration's kinetic energy is 59% Br and 41% In."]}, "run_times": {"this_calculation": ["Our DFT code, r²SCAN0 DFPT Γ-point phonons with their ground state (4 atoms, 144 k-points): 3.0 min on 32 vCPUs (AMD EPYC).", "Our DFT code, r²SCAN0 single point (4 atoms, 36 k-points): 7 s on 16 vCPUs (AMD EPYC).", "Our DFT code, r²SCAN0 DFPT permittivity and Born charges with their ground state (4 atoms, 36 k-points): 1.8 min on 16 vCPUs (AMD EPYC).", "Our DFT code, r²SCAN0 DFPT permittivity and Born charges with their ground state (4 atoms, 144 k-points): 4.6 min on 32 vCPUs (Intel Xeon).", "Our DFT code, r²SCAN DFPT permittivity and Born charges with their ground state, 3 runs (4 atoms): from 32 s (36 k-points) to 1.7 min (120 k-points, 480-point k-mesh for the field's response in a reduced basis) on 4 vCPUs, summing to 3.5 min.", "Together these used 4.8 vCPU-hours."]}}